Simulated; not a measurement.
{"formula": "Ta2Te3", "space_group": "C2/m", "property": "surface energy and work function", "of": {"face": "(2 0 -1)", "termination": "Te, with Te at 0.72 Å and Te at 0.81 Å beneath it as cut"}, "method": {"name": "r²SCAN+rVV10 on a slab", "program": "dft", "known_error": "In our r²SCAN tests, work functions were 0.2 eV too low on average and up to 0.7 (37 faces of 16 crystals), and five elements' mean surface energies within 21% of measurement; compounds' are untested."}, "notes": ["The surface stress is rough: in our test on one face of a metal, it went from 0.8 to 1.9 N/m with the mesh and the thickness.", "Layers, chains or molecules can stay where the learned potential left them, with forces under the limit, so the outer atoms' moves are unsure.", "The cut breaks no bond between nearest neighbours.", "The slab is bare and stoichiometric. A learned potential (PET-OMat) chose its cut and starting positions, from which r²SCAN+rVV10 relaxed it. A reconstruction may have been missed, and no other thickness was tried.", "The values leave out spin–orbit coupling."], "caution": "The crystal's structure or ground state is in some doubt; see the notes after the results.", "structure": {"cell": {"a": 14.675, "b": 3.518, "c": 12.292, "beta": 123.48}, "sites": [["Ta", "4i", 0.0835, 0, 0.1448], ["Ta", "4i", 0.2721, 0, 0.6117], ["Te", "4i", 0.0695, 0, 0.3611], ["Te", "4i", 0.3103, 0, 0.2878], ["Te", "4i", 0.3968, 0, 0.0277]], "relaxed_in": "r²SCAN+rVV10", "starting_structure": "a measured one from the Crystallography Open Database", "slab": {"atoms": 20, "thickness_A": 14.7, "surface_cell": {"a": 3.52, "b": 10.42, "gamma": 80.3}}}, "values": {"surface_energy_J_per_m2": 0.18, "cleavage_energy_meV_per_A2": 22.8, "work_function_eV": 4.82, "tensile_surface_stress_averaged_over_directions_N_per_m": 0.2, "outer_atoms_move_out_from_slab_middle_A": {"Te": -0.01}}, "ground_state": {"method": "r²SCAN+rVV10", "program": "dft", "energy_above_hull_meV_per_atom": 0, "magnetic_order": "none"}, "notes_on_the_results": {"notes": ["The remaining notes are on the crystal's structure and ground state.", "Learned potentials relaxed some other structures of this formula and put them higher, and DFT didn't calculate them, so one may still be lower."]}, "run_times": {"this_property": ["The learned potential PET-OMat, first guess at the structure, which DFT may not use (10 atoms): 12 s on 4 vCPUs (Intel Xeon).", "The learned potential PET-OMat, screening and relaxations of candidate slabs (at most 112 atoms, 14 faces): 2.6 min on 16 vCPUs (Intel Xeon).", "r²SCAN+rVV10 relaxation in a fixed cell (20 atoms, 44 k-points, cell with vacuum, 4 steps): 3.1 min on 16 vCPUs (AMD EPYC).", "r²SCAN+rVV10 single point, 2 runs: 41 s (10 atoms, 864 k-points) and 1.9 min (20 atoms, 96 k-points, cell with vacuum) on 16 vCPUs.", "Together these used 2.2 vCPU-hours."]}}